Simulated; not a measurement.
{"formula": "CaIrZn3", "space_group": "P4/nmm", "property": "dilute substitutional solute", "of": {"solute": "Si"}, "method": {"name": "r²SCAN supercell, relaxed in a fixed cell and corrected for its strain", "program": "dft", "known_error": "In pure non-magnetic metals, plain r²SCAN missed 22 measured heats of solution by 0.13 eV on average and up to 0.5, 32 changes of volume by 0.6 Å³ and up to 3.8, with transition metals' the worst, and 18 bindings with a vacancy by 0.07 eV and up to 0.2, and all three heats at saturation were 0.3 to 0.7 eV too high; no compound was checked."}, "notes": ["One atom of Si took the place of one of Zn or Ir or Ca in a supercell of 60 atoms that repeats every 10.1 Å, and the atoms were relaxed in the fixed cell. Each of four unlike sites was calculated.", "An element's sites are numbered in the order in which the structure lists them.", "The values leave out spin–orbit coupling."], "caution": "Some of these results are doubtful; see the notes after them.", "values": {"heat_of_solution_from_its_element_eV": null, "heat_of_solution_at_saturation_eV": null, "change_of_volume_Å3_per_solute_atom": null}, "structure": {"origin_choice": 2, "cell": {"a": 6.128, "c": 5.12}, "sites": [["Ca", "2a", 0.75, 0.25, 0], ["Ir", "2c", 0.25, 0.25, 0.2792], ["Zn", "2c", 0.25, 0.25, 0.804], ["Zn", "4e", 0, 0, 0.5]], "relaxed_in": "r²SCAN", "starting_structure": "a calculated one from the Open Quantum Materials Database"}, "ground_state": {"method": "r²SCAN", "program": "dft", "energy_above_hull_meV_per_atom": 40, "magnetic_order": "none"}, "notes_on_the_results": {"notes": ["With the Si on Zn1, a check fails. One Ir lies 7.6 Å away, about as far as the supercell reaches, yet its bond to one Zn, which is 5.1 Å from the defect, goes from 2.69 to 3.03 Å. So the distortion may be that of the defect and its copies together, and a lone one's may differ. So the numbers below are only as calculated, and none counts as a value.", "Its heat of solution on Zn2 is −1.12 eV, counted from Si (space group Fd-3m), so dissolving it gives off heat. By these energies the host lies above a mixture of other phases, and so can't grow in equilibrium. The conditions that those would set stand in for its growth, with a chemical potential, counted from the element at 0 K, of −0.19 eV for Zn. The heat would be −0.89 eV on Zn1, −0.35 eV on Ir and 1.28 eV on Ca. At saturation the heat on Zn2 is 0.37 eV, with chemical potentials, counted from the elements at 0 K, of −1.49 eV for Si and −0.19 eV for Zn, in equilibrium with solid CaZn₅ from the Materials Project, solid CaIrZn₂ (structure by analogy), solid Ca₂Ir₃Zn₁₄ from our own calculations and solid CaIr₂ZnSi (structure by analogy). That heat depends on how stable solid CaIrZn₂, solid Ca₂Ir₃Zn₁₄ and solid CaIr₂ZnSi really are, for which only a predicted structure was used. The higher the heat at saturation, the less dissolves. The host lies 40 meV per atom above its competing phases of other formulas, and is taken as level with them for the chemical potentials, which is a convention: setting them by the host and some of those phases could move a heat by many times that much.", "With the Si on Zn2, relaxing moves the nearest atoms: 2 Ir by 0.22 Å inwards; 2 Zn by 0.05 Å outwards. The Si stays on the site, and as nearest neighbours has 2 Ir at 2.23 Å and 2 Zn at 2.71 Å. By the cell's stress and the host's bulk modulus, each atom of Si would swell the crystal by 1.2 Å³, or 6% of a mean atom's volume. This state has no moments, and no run started with one on the solute.", "On Ir the Si would change the volume by −0.1 Å³, and has 6 Zn at 2.33 to 3.26 Å. On Ca it would change the volume by −1.4 Å³, ends 1.63 Å off the site, and has 2 Ir at 2.34 Å and 4 Zn at 2.59 to 2.79 Å.", "No site between the atoms was calculated. Each cell was relaxed again after the Si had been pushed 0.3 Å off its place, so that no symmetry could hold it. That lowered the cell's energy by 0.84 eV for the lone Si on Ca, and the results above are for that form. A lower form may still have been missed. Zero-point motion and the entropy of vibrations are left out."]}, "run_times": {"this_property": ["Choice of a supercell: 2 s on 16 vCPUs (AMD EPYC).", "r²SCAN single point, 3 runs (10 atoms, 864 k-points): 76 s to 2.3 min each on 4 vCPUs (Intel Xeon), summing to 5.4 min.", "r²SCAN single point, 10 runs (60 atoms): from 36 s (16 k-points, spin-polarised) to 9.6 min (144 k-points) on 16 vCPUs, summing to 32 min.", "r²SCAN relaxation in a fixed cell, 13 runs (60 atoms, 16 k-points): from 28 s (5 steps) to 2.7 min (10 steps) on 16 vCPUs, summing to 18 min.", "Together these used 14 vCPU-hours.", "Its runs, timed or not, include those on the perfect crystal, but not any shared ones behind its elements' energies and its competing phases."]}}